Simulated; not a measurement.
{"formula": "Na3Co(NO2)6", "space_group": "R-3", "property": "phonon spectrum", "method": {"name": "harmonic phonons by finite displacements in r²SCAN+U", "program": "The DFT code for the forces and phonopy 4.13 for the interpolation, with our own scripts for the force constants and sums", "known_error": "In our tests of r²SCAN on insulators without moments, the highest optical frequency at Γ, without any longitudinal shift, was typically 1.3% from the measured one (91 crystals) and the entropy at 298 K 1.2% (62), with nine in ten within about 6 and 4%, but one soft polar mode was 30% too low."}, "notes": ["The force constants are from frozen waves at 4 distinct wavevectors, on a superlattice that is at least 13 Å across.", "The LO–TO splitting is from Born charges and ε∞ found by perturbation theory with r²SCAN+U.", "The optical frequencies at Γ are without the shift of the longitudinal modes.", "The sums over the modes are given whether or not the crystal survives to each temperature, and leave out anharmonicity and thermal expansion.", "An instability between the calculated wavevectors could be missed, as could a weak one to a uniform strain.", "The Debye temperature is that of a Debye spectrum with the same mean frequency, and can lie far from the usual one, which rests on the sound waves.", "The dispersion's lines are in the reciprocal axes of the conventional cell, and run from Γ up to the wave that doubles the primitive cell. A point with * is interpolated, which is least sure for the lowest branches, and can make a real mode imaginary. At ζ = 0 the longitudinal modes have their shift for that direction.", "Wavevectors q are in the reciprocal axes of the conventional cell.", "The remaining notes are on the crystal's structure and ground state.", "In a compound of low-spin Fe, Co or Ni without moments, the gap in r²SCAN+U can be too wide as well as too narrow."], "caution": "Some of these results are doubtful; see the notes after them.", "structure": {"cell": {"a": 7.812, "c": 14.705}, "sites": [["Na", "3a", 0, 0, 0], ["Na", "6c", 0, 0, 0.2345], ["Co", "3b", 0, 0, 0.5], ["N", "18f", 0.0888, 0.539, 0.2399], ["O", "18f", 0.0717, 0.5348, 0.8002], ["O", "18f", 0.0893, 0.5285, 0.3231]], "relaxed_in": "r²SCAN+U (U = 2.3 eV on Co)", "starting_structure": "a measured one from the Crystallography Open Database"}, "values": {"has_imaginary_modes": null, "highest_frequency_cm-1": 1545, "optical_frequencies_at_gamma_cm-1": [17, 49, 65, 65, 70, 70, 116, 116, 142, 147, 150, 150, 163, 180, 180, 185, 191, 191, 196, 196, 199, 222, 222, 235, 235, 244, 245, 245, 262, 272, 272, 277, 277, 302, 302, 326, 371, 371, 460, 506, 568, 568, 601, 634, 634, 854, 854, 862, 866, 866, 880, 1357, 1357, 1370, 1371, 1371, 1434, 1444, 1444, 1459, 1459, 1465, 1509], "highest_longitudinal_frequency_at_gamma_cm-1": 1545, "frequencies_at_zone_boundary_cm-1": {"q = (1/2, 0, 1/2)": [34, 48, 66, 69, 73, 82, 86, 91, 112, 115, 116, 133, 143, 156, 158, 164, 164, 167, 180, 191, 199, 203, 206, 208, 209, 220, 225, 234, 238, 244, 249, 258, 267, 276, 281, 286, 292, 301, 317, 372, 380, 460, 511, 567, 568, 601, 633, 636, 854, 857, 863, 863, 872, 878, 1356, 1363, 1363, 1370, 1393, 1432, 1448, 1458, 1459, 1474, 1482, 1498], "q = (0, 0, 3/2)": [52, 59, 66, 66, 102, 102, 108, 108, 108, 141, 145, 145, 156, 162, 162, 167, 167, 183, 183, 192, 192, 192, 193, 207, 207, 212, 212, 217, 246, 246, 250, 267, 269, 269, 274, 274, 287, 288, 319, 371, 371, 463, 514, 566, 566, 597, 636, 636, 859, 859, 864, 864, 871, 878, 1358, 1358, 1370, 1370, 1373, 1436, 1436, 1438, 1450, 1450, 1532, 1542], "q = (0, 1/2, 1)": [53, 63, 82, 82, 84, 96, 98, 104, 107, 113, 124, 138, 143, 150, 151, 167, 172, 179, 184, 190, 194, 196, 203, 208, 211, 212, 223, 223, 241, 241, 251, 260, 269, 269, 281, 284, 288, 294, 313, 372, 378, 461, 513, 563, 568, 600, 635, 636, 855, 863, 863, 866, 867, 877, 1356, 1363, 1368, 1374, 1376, 1429, 1433, 1454, 1455, 1477, 1506, 1512]}, "dispersion_cm-1": {"(ζ, 0, 0)": {"ζ = 0": [0, 0, 0, 17, 49, 65, 65, 70, 70, 116, 130, 142, 147, 150, 163, 167, 180, 180, 185, 191, 191, 196, 199, 200, 222, 222, 235, 244, 245, 245, 245, 262, 272, 277, 277, 279, 302, 302, 326, 371, 383, 460, 506, 568, 568, 601, 634, 636, 854, 854, 862, 865, 870, 880, 1357, 1357, 1370, 1371, 1401, 1434, 1444, 1444, 1459, 1465, 1467, 1509], "ζ = 3/4*": [52, 64, 66, 69, 84, 88, 98, 102, 110, 111, 133, 138, 145, 157, 161, 167, 170, 174, 178, 187, 198, 201, 204, 208, 211, 214, 218, 222, 240, 248, 248, 265, 269, 273, 275, 282, 288, 295, 318, 371, 376, 461, 512, 566, 567, 599, 635, 636, 856, 858, 863, 866, 870, 878, 1357, 1359, 1369, 1371, 1380, 1434, 1438, 1442, 1455, 1462, 1517, 1526], "ζ = 3/2": [53, 63, 82, 82, 84, 96, 98, 104, 107, 113, 124, 138, 143, 150, 151, 167, 172, 179, 184, 190, 194, 196, 203, 208, 211, 212, 223, 223, 241, 241, 251, 260, 269, 269, 281, 284, 288, 294, 313, 372, 378, 461, 513, 563, 568, 600, 635, 636, 855, 863, 863, 866, 867, 877, 1356, 1363, 1368, 1374, 1376, 1429, 1433, 1454, 1455, 1477, 1506, 1512]}, "(ζ, ζ, 0)": {"ζ = 0": [0, 0, 0, 17, 49, 65, 65, 70, 70, 116, 130, 142, 147, 150, 163, 167, 180, 180, 185, 191, 191, 196, 199, 200, 222, 222, 235, 244, 245, 245, 245, 262, 272, 277, 277, 279, 302, 302, 326, 371, 383, 460, 506, 568, 568, 601, 634, 636, 854, 854, 862, 865, 870, 880, 1357, 1357, 1370, 1371, 1401, 1434, 1444, 1444, 1459, 1465, 1467, 1509], "ζ = 1/3*": [45, 74, 77, 79, 81, 90, 97, 102, 106, 113, 119, 132, 134, 148, 160, 164, 169, 171, 174, 186, 194, 203, 206, 211, 215, 222, 223, 226, 236, 243, 250, 260, 268, 271, 280, 286, 290, 295, 315, 375, 377, 461, 512, 565, 568, 601, 634, 636, 855, 859, 863, 866, 870, 877, 1359, 1360, 1362, 1375, 1388, 1432, 1437, 1447, 1469, 1472, 1496, 1501], "ζ = 1/2": [53, 63, 82, 82, 84, 96, 98, 104, 107, 113, 124, 138, 143, 150, 151, 167, 172, 179, 184, 190, 194, 196, 203, 208, 211, 212, 223, 223, 241, 241, 251, 260, 269, 269, 281, 284, 288, 294, 313, 372, 378, 461, 513, 563, 568, 600, 635, 636, 855, 863, 863, 866, 867, 877, 1356, 1363, 1368, 1374, 1376, 1429, 1433, 1454, 1455, 1477, 1506, 1512]}, "(0, 0, ζ)": {"ζ = 0": [0, 0, 0, 17, 49, 65, 65, 70, 70, 116, 116, 142, 150, 150, 155, 164, 180, 180, 191, 191, 193, 196, 196, 201, 222, 222, 235, 235, 245, 245, 260, 262, 272, 272, 277, 277, 302, 307, 326, 371, 371, 463, 506, 568, 568, 601, 634, 634, 854, 854, 865, 865, 867, 880, 1357, 1357, 1371, 1371, 1372, 1434, 1444, 1444, 1459, 1459, 1509, 1545], "ζ = 3/4*": [43, 45, 45, 50, 70, 86, 86, 101, 101, 114, 114, 140, 156, 156, 159, 174, 174, 176, 187, 187, 195, 200, 202, 202, 214, 214, 223, 223, 246, 246, 253, 270, 271, 271, 275, 275, 292, 302, 325, 371, 371, 461, 510, 567, 567, 599, 635, 635, 855, 855, 866, 866, 868, 880, 1358, 1358, 1370, 1370, 1372, 1437, 1439, 1439, 1455, 1455, 1520, 1543], "ζ = 3/2": [52, 59, 66, 66, 102, 102, 108, 108, 108, 141, 145, 145, 156, 162, 162, 167, 167, 183, 183, 192, 192, 192, 193, 207, 207, 212, 212, 217, 246, 246, 250, 267, 269, 269, 274, 274, 287, 288, 319, 371, 371, 463, 514, 566, 566, 597, 636, 636, 859, 859, 864, 864, 871, 878, 1358, 1358, 1370, 1370, 1373, 1436, 1436, 1438, 1450, 1450, 1532, 1542]}}, "density_of_states": {"bin_width_cm-1": 100, "percent_of_modes": [11, 21, 25, 5, 2, 5, 4, 0, 9, 0, 0, 0, 0, 8, 8, 2]}, "mean_frequency_cm-1": 517, "mean_frequency_by_element_cm-1": {"Na": 174, "Co": 313, "N": 828, "O": 464}, "debye_temperature_of_the_mean_frequency_K": 992, "widest_gap_cm-1": 476, "branch_groups": [{"branches": 38, "range_cm-1": [0, 307], "kinetic_energy_percent": {"O": 62, "Na": 23, "N": 11}}, {"branches": 1, "range_cm-1": [313, 326], "kinetic_energy_percent": {"O": 69, "N": 23}}, {"branches": 2, "range_cm-1": [371, 383], "kinetic_energy_percent": {"O": 46, "Co": 36, "N": 17}}, {"branches": 1, "range_cm-1": [460, 463], "kinetic_energy_percent": {"Co": 59, "O": 31}}, {"branches": 1, "range_cm-1": [506, 514], "kinetic_energy_percent": {"N": 78, "O": 22}}, {"branches": 2, "range_cm-1": [563, 568], "kinetic_energy_percent": {"N": 83, "O": 17}}, {"branches": 1, "range_cm-1": [597, 601], "kinetic_energy_percent": {"N": 85, "O": 15}}, {"branches": 2, "range_cm-1": [633, 636], "kinetic_energy_percent": {"N": 77, "O": 13, "Co": 10}}, {"branches": 6, "range_cm-1": [854, 880], "kinetic_energy_percent": {"O": 73, "N": 26}}, {"branches": 5, "range_cm-1": [1356, 1401], "kinetic_energy_percent": {"O": 51, "N": 49}}, {"branches": 7, "range_cm-1": [1429, 1545], "kinetic_energy_percent": {"N": 62, "O": 38}}], "zero_point_energy_meV_per_atom": 96.1, "vibrational_free_energy_meV_per_atom": {"50 K": 96, "100 K": 94, "200 K": 83, "298 K": 66, "600 K": -19, "1000 K": -182}, "vibrational_entropy_J_per_K_mol_atoms": {"50 K": 1.8, "100 K": 6.1, "200 K": 14.0, "298 K": 20.1, "600 K": 33.3, "1000 K": 44.6}, "isochoric_heat_capacity_J_per_K_mol_atoms": {"50 K": 3.7, "100 K": 8.8, "200 K": 14.0, "298 K": 16.6, "600 K": 20.9, "1000 K": 23.1}, "isochoric_specific_heat_at_298_K_J_per_g_K": 0.904, "mean_on_site_force_constant_N_per_m": {"Na": 48, "Co": 440, "N": 779, "O": 400}, "rms_displacement_along_one_axis_at_298_K_Å": null, "rms_displacement_along_one_axis_at_0_K_Å": null, "rms_displacement_by_axis_at_298_K_Å": null}, "ground_state": {"method": "r²SCAN+U", "program": "dft", "energy_above_hull_meV_per_atom": 123, "magnetic_order": "none"}, "notes_on_the_results": {"notes": ["The mode of 17 cm⁻¹ at Γ is within the calculation's noise of zero, and so might be imaginary.", "The zone's boundary is listed only where a wave doubles the cell. The softest mode there has 51% of its kinetic energy on O, 19% on Na, 18% on N and 11% on Co, and moves the atoms mostly perpendicular to c.", "A mode at Γ or on the zone's boundary is too soft, beside the calculation's noise, to be sure of its frequency or that it's real, so the displacements are unsettled and may be far off, and the sums at 50 to 200 K are less sure than the rest."]}, "run_times": {"this_property": ["r²SCAN+U single point (22 atoms, 4×4×4 k-mesh): 14 s on 4 vCPUs (AMD EPYC).", "r²SCAN+U single point, 104 runs: from 8 s (22 atoms, 4×4×4 k-mesh) to 28 s (44 atoms, 32 k-points) on 16 vCPUs, summing to 31 min.", "r²SCAN+U DFPT permittivity and Born charges with their ground state (22 atoms, 4×4×4 k-mesh, further k-points of its own for the field's response): 23 s on 16 vCPUs (AMD EPYC).", "phonopy, phonon spectrum and thermal properties from given force constants (22 atoms): 14 s on 4 vCPUs (Intel Xeon).", "phonopy, phonon density of states from given force constants (22 atoms): 5 s on 4 vCPUs (Intel Xeon).", "phonopy, phonon dispersion from given force constants (22 atoms): 2 s on 4 vCPUs (Intel Xeon).", "Together these used 8.4 vCPU-hours."]}}